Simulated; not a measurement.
{"formula": "Ni20Sn3B6", "space_group": "Fm-3m", "property": "core-level shift in X-ray photoemission", "of": {"line": "B 1s", "reference": "ZrB₂, in space group 191"}, "method": {"name": "r²SCAN without spin–orbit coupling, with a core electron lifted to the Fermi level on one atom in a supercell of 116 atoms, and the valence electrons relaxed (ΔSCF). Our own script subtracts the reference crystal's result", "program": "VASP 6.6.1", "known_error": "In our tests on 43 lines of metals it missed the measured shifts by 0.3 eV on average, and Pd's and Pt's in intermetallics were about 0.6 too high."}, "notes": ["A positive shift is a higher binding energy than the reference's. The initial-state part is from the level's depth in the ground state, and the screening part is positive where the hole is screened less well than in the reference. Satellites, vibrations and surfaces are left out.", "The level's depth is from the crystal's own cell, and the screening part from two runs of the supercell with the same settings, with the hole and without. There the hole's atom is a species of its own, and the others may have softer PAW files.", "The reference was calculated at its measured structure."], "structure": {"cell": {"a": 10.579}, "sites": [["Ni", "32f", 0.3855, 0.3855, 0.3855], ["Ni", "48h", 0, 0.1707, 0.1707], ["Sn", "4a", 0, 0, 0], ["Sn", "8c", 0.25, 0.25, 0.25], ["B", "24e", 0.2754, 0, 0]], "relaxed_in": "r²SCAN", "starting_structure": "a measured one from the Crystallography Open Database"}, "values": {"binding_energy_from_the_fermi_level_eV": 187.78, "binding_energy_shift_eV": -0.12, "initial_state_part_eV": 0.24, "screening_part_eV": -0.36, "counted_from": "the Fermi level", "reference_counted_from": "the Fermi level"}, "ground_state": {"method": "r²SCAN", "program": "our DFT code", "energy_above_hull_meV_per_atom": 11, "magnetic_order": "none"}, "run_times": {"this_property": ["VASP, r²SCAN ground state with its core levels, 2 runs: 29 s (3 atoms, 8,379 k-points) and 9.2 min (29 atoms, 7×7×7 k-mesh) on 16 vCPUs (AMD EPYC).", "VASP, r²SCAN ΔSCF core-level binding energy from a ground state and a core-hole run, 2 runs: 12 min (81 atoms, 48 k-points) and 51 min (116 atoms, 3×3×3 k-mesh) on 16 vCPUs (AMD EPYC).", "Together these used 19 vCPU-hours.", "Its runs, timed or not, include those on its reference."]}}